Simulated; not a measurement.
{"formula": "CuMg3O4", "space_group": "Cmmm", "property": "orbital make-up of the electronic states", "method": {"name": "r²SCAN+U (U = 3 eV on Cu), with Löwdin's projections of the states", "program": "our DFT code", "known_error": "In our tests on eleven compounds of Cr to Ni, VASP's U, which acts on other orbitals than our DFT code's, gave the d states 1 to 9 points more of the valence edge, in one made the lowest empty state another band's, and moved the d states' centre up by up to 0.4 eV and the anion's p down by up to 0.6 in the five where those were compared, while another choice of orbitals often changes a share by 10 to 60% of itself."}, "notes": ["Our DFT code projects the states on free atoms' orbitals, made orthogonal by Löwdin's method, and our own script averages over energy, so counts and shares are approximate.", "A shell's centre is the mean energy of the middle 80% of its filled states, over all its element's atoms, and its marks are the means around their 10% and 90% points. Its count includes its share of the bonds, so a formally empty shell has one too.", "What a shell has below the lowest energy that is counted, as in the 2s bands of N, O and F, is left out, so its count can be short.", "Energies are from the valence-band top, and states are counted down to −12 eV. A shell may have gaps between its marks, so its centre is a mean and needn't be a level. Weight in a distant band can pull a mark far out, and the centre too.", "The U lowers the filled states of the shell that it acts on and raises the empty ones, so these figures depend on its size.", "The shares of the highest filled and the lowest empty state are means over any states that are degenerate with them. Those within 0.3 eV can differ, since a flatter band nearby can outweigh that state.", "The rest of the states lies in shells that aren't named, such as most elements' outer s, or in no orbital, as between the atoms. Most metals' empty p shells aren't projected on, so their neighbours' counts and shares take in part of that weight.", "The remaining notes are on the crystal's structure and ground state.", "In our tests on ten oxides and oxychlorides of divalent Cu, the gap in r²SCAN with a U missed measured ones by 0.4 eV on average, and was from 1.0 too narrow to 0.4 too wide.", "r²SCAN+U can choose the wrong magnetic order, or give one to a crystal that really has none."], "caution": "The crystal's structure or ground state is in some doubt; see the notes after the results.", "structure": {"cell": {"a": 6.064, "b": 8.175, "c": 3.021}, "sites": [["Cu", "2a", 0, 0, 0], ["Mg", "2b", 0.5, 0, 0], ["Mg", "4f", 0.25, 0.25, 0.5], ["O", "4h", 0.2665, 0, 0.5], ["O", "4i", 0, 0.2418, 0]], "relaxed_in": "r²SCAN+U (U = 3 eV on Cu)", "starting_structure": "a calculated one from the Alexandria database"}, "values": {"filled_shells": {"Cu 3d": {"electrons_per_atom": 9.2, "centre_eV": -3.92, "lower_mark_eV": -5.9, "upper_mark_eV": -1.6}, "O 2p": {"electrons_per_atom": 5.5, "centre_eV": -3.09, "lower_mark_eV": -5.4, "upper_mark_eV": -1.3}}, "shares_within_0.3_eV_of_the_valence_band_top_percent": {"O 2p": 65, "Cu 3d": 32, "the rest": 3}, "shares_within_0.3_eV_of_the_conduction_band_bottom_percent": {"Cu 3d": 67, "O 2p": 27, "the rest": 5}, "shares_of_the_highest_filled_state_percent": {"O 2p": 66, "Cu 3d": 31, "the rest": 3}, "shares_of_the_lowest_empty_state_percent": {"Cu 3d": 67, "O 2p": 22, "the rest": 11}}, "ground_state": {"method": "r²SCAN+U", "program": "our DFT code", "energy_above_hull_meV_per_atom": 44, "magnetic_order": "antiferromagnetic"}, "notes_on_the_results": {"notes": ["The remaining notes are on the crystal's structure and ground state.", "The electrons with a U may settle in several states, and this is the lowest that a search found in this cell."]}, "run_times": {"this_property": ["Our DFT code, r²SCAN+U single point with density of states (16 atoms, 96 k-points, 1,134-point k-mesh for the density of states, spin-polarised): 34 s on 16 vCPUs (AMD EPYC)."]}}